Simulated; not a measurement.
{"formula": "TlH2F3", "space_group": "C2/c", "property": "orbital make-up of the electronic states", "method": {"name": "r²SCAN, with Löwdin's projections of the states", "program": "our DFT code", "known_error": "In our tests on 61 crystals, our DFT code and VASP agreed within 0.05 eV on a centre and 1 point on a share nine times in ten, but another choice of orbitals often changes a share by 10 to 60% of itself, and typically moves a centre by 0.1 eV, or by 0.3 for an early metal's d and 0.7 for a metal's p."}, "notes": ["Our DFT code projects the states on free atoms' orbitals, made orthogonal by Löwdin's method, and our own script averages over energy, so counts and shares are approximate.", "A shell's centre is the mean energy of the middle 80% of its filled states, over all its element's atoms, and its marks are the means around their 10% and 90% points. Its count includes its share of the bonds, so a formally empty shell has one too.", "What a shell has below the lowest energy that is counted, as in the 2s bands of N, O and F, is left out, so its count can be short.", "Energies are from the valence-band top, and states are counted down to −12 eV, or −17 for Tl 6s. A shell may have gaps between its marks, so its centre is a mean and needn't be a level. Weight in a distant band can pull a mark far out, and the centre too.", "The shares of the highest filled and the lowest empty state are means over any states that are degenerate with them. Those within 0.3 eV can differ, since a flatter band nearby can outweigh that state.", "The rest of the states lies in shells that aren't named, such as most elements' outer s, or in no orbital, as between the atoms.", "These states are calculated without spin–orbit coupling, which would split Tl 6p.", "The remaining notes are on the crystal's structure and ground state.", "Without spin–orbit coupling, the gap in r²SCAN of a halide of Tl or Pb is typically about 10% too narrow.", "With spin–orbit coupling a gap in r²SCAN is usually too narrow, so it needn't be nearer the real one than the gap without."], "caution": "The crystal's structure or ground state is in some doubt; see the notes after the results.", "values": {"filled_shells": {"Tl 6s": {"electrons_per_atom": 1.9, "centre_eV": -1.62, "lower_mark_eV": -4.1, "upper_mark_eV": -0.2}, "Tl 6p": {"electrons_per_atom": 0.4, "centre_eV": -3.14, "lower_mark_eV": -5.8, "upper_mark_eV": -1.3}, "H 1s": {"electrons_per_atom": 0.3, "centre_eV": -6.47, "lower_mark_eV": -6.8, "upper_mark_eV": -5.5}, "F 2p": {"electrons_per_atom": 5.6, "centre_eV": -2.98, "lower_mark_eV": -6.4, "upper_mark_eV": -1.7}}, "shares_within_0.3_eV_of_the_valence_band_top_percent": {"Tl 6s": 58, "F 2p": 39, "Tl 6p": 2, "the rest": 1}, "shares_within_0.3_eV_of_the_conduction_band_bottom_percent": {"Tl 6p": 83, "F 2p": 5, "H 1s": 1, "Tl 6s": 1, "the rest": 10}, "shares_of_the_highest_filled_state_percent": {"Tl 6s": 59, "F 2p": 39, "Tl 6p": 2}, "shares_of_the_lowest_empty_state_percent": {"Tl 6p": 83, "F 2p": 4, "H 1s": 2, "the rest": 11}}, "structure": {"cell": {"a": 8.971, "b": 6.541, "c": 7.754, "beta": 137.04}, "sites": [["Tl", "4e", 0, 0.0861, 0.25], ["H", "8f", 0.0985, 0.3733, 0.7213], ["F", "4e", 0, 0.504, 0.25], ["F", "8f", 0.183, 0.272, 0.7194]], "relaxed_in": "r²SCAN", "starting_structure": "a calculated one from the Alexandria database"}, "ground_state": {"method": "r²SCAN", "program": "our DFT code", "energy_above_hull_meV_per_atom": 2, "magnetic_order": "none"}, "notes_on_the_results": {"notes": ["The remaining notes are on the crystal's structure and ground state.", "The crystal's relaxation moved far from the starting structure."]}, "run_times": {"this_property": ["Our DFT code, r²SCAN single point with density of states (12 atoms, 5×5×5 k-mesh, 11×11×11 k-mesh for the density of states): 15 s on 16 vCPUs (Intel Xeon)."]}}